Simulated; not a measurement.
{"formula": "Sc2IrPd", "space_group": "Fm-3m", "property": "Bader charges", "method": {"name": "r²SCAN, with Bader's analysis of the density", "program": "our DFT code", "known_error": "In our tests on over 100 crystals, our DFT code's and VASP's mean charges of an element differed by 0.01 e in the median, and by about 0.3 e at most, in perchlorates, where our DFT code's match a calculation with all the electrons."}, "notes": ["A Bader charge is not an oxidation state: in a salt it's usually smaller, and in an alloy it also counts how the atoms share the space.", "Our own script averages the atoms' charges, and gives any maximum of the density on a bond between two like atoms of a non-metal or metalloid to those atoms.", "Electrons between the atoms, as in an electride, count as an atom's unless the density has a maximum there.", "The values leave out spin–orbit coupling."], "values": {"mean_charges_e": {"Sc": 1.62, "Ir": -2.04, "Pd": -1.19}, "mean_basin_volumes_Å3": {"Sc": 10.1, "Ir": 26.8, "Pd": 21.5}}, "structure": {"cell": {"a": 6.498}, "sites": [["Sc", "8c", 0.25, 0.25, 0.25], ["Ir", "4a", 0, 0, 0], ["Pd", "4b", 0.5, 0.5, 0.5]], "relaxed_in": "r²SCAN", "starting_structure": "a calculated one from the Alexandria database"}, "ground_state": {"method": "r²SCAN", "program": "our DFT code", "energy_above_hull_meV_per_atom": 0, "magnetic_order": "none"}, "run_times": {"this_property": ["Our DFT code, r²SCAN single point with Bader charges (4 atoms, 15×15×15 k-mesh): 10 s on 4 vCPUs (AMD EPYC)."]}}